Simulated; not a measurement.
{"formula": "La2O2Se", "space_group": "P-3m1", "property": "point defect", "of": {"defect": "O vacancy"}, "method": {"name": "DD-RSH-CAM supercell at one k-point, with the atoms held where r²SCAN left them after a search in PBEsol, and corrected for its size", "program": "VASP 6.6.1, with our DFT code for the band gap and the permittivities, and pydefect 0.10.1 for the correction", "known_error": "Seven anion vacancies' levels were 0.2 eV from measured ones on average."}, "notes": ["Charges from +2 to 0 were calculated, in a supercell of 50 atoms whose images lie 10.1 Å apart. There, at one mean-value k-point, away from Γ, VASP relaxed five defect structures with PBEsol, and then, with r²SCAN, the best at each charge that the defect held. A relaxation stops, often at its first step in the second functional, once it is predicted to gain under 4 meV more in the first or 8 meV in the second, and that gain is counted. One that runs out of steps may have up to 50 meV left. The size correction (after Kumagai and Oba) uses a static permittivity of 15.7 to 16.2 by axis.", "In our tests on nine oxides of Zn, Cd or main-group metals, DD-RSH-CAM's gap was always wider than the measured one, by 0.7 eV on average. So this gap may be too wide, and levels may lie nearer one edge or both than is given.", "The remaining notes are on the crystal's structure and ground state.", "The gap in r²SCAN is typically 20 to 30% too narrow, by our tests."], "caution": "Some of these results are doubtful; see the notes after them.", "structure": {"cell": {"a": 4.093, "c": 7.172}, "sites": [["La", "2d", "1/3", "2/3", 0.2885], ["O", "2d", "1/3", "2/3", 0.6236], ["Se", "1a", 0, 0, 0]], "relaxed_in": "r²SCAN", "starting_structure": "a measured one from the Crystallography Open Database"}, "values": {"host_band_gap_eV": 3.93, "stable_charges": [2, 1, 0], "further_charges_may_be_stable": true, "transition_levels": [{"charges": "+2/+1", "above_valence_band_eV": 1.94, "below_conduction_band_eV": 1.99}, {"charges": "+1/0", "above_valence_band_eV": 2.97, "below_conduction_band_eV": 0.96}]}, "ground_state": {"method": "r²SCAN", "program": "our DFT code", "energy_above_hull_meV_per_atom": 0, "magnetic_order": "none"}, "notes_on_the_results": {"notes": ["VASP then ran DD-RSH-CAM on three of the defect's structures and on the perfect cell, with the atoms held. Those are the states that were stable in r²SCAN or might become so, and the hybrid hasn't tested any other charge. The valence-band top is the perfect cell's highest level, moved by r²SCAN's step from its k-point to the true top, and the gap of 3.9 eV is DD-RSH-CAM's by our DFT code. DD-RSH-CAM's share of exact exchange falls from 100% at short range to 19% at long range, which is the inverse of the crystal's electronic permittivity, and is half way between at 0.4 Å.", "As the Fermi level rises through the gap, the defect's charge goes from +2 to +1, then 0. (+2/+1) lies 1.94 eV above the valence-band top and 1.99 eV below the conduction-band bottom. (+1/0) lies 2.97 eV above the valence-band top and 0.96 eV below the conduction-band bottom. No negative state was found to be stable in the gap.", "Counting from the valence-band top, the study from r²SCAN's energies, in HSE06's gap of 3.4 eV, has (+2/+1) at 1.62 eV; (+1/0) at 2.63 eV. That puts (+2/+1) 1.76 eV and (+1/0) 0.75 eV below HSE06's conduction-band bottom.", "At a charge of +2, its 4 nearest La (at first 2.40 to 2.45 Å away) move about 0.25 Å outwards. At a charge of +1, with one unpaired electron and 84% of the atoms' spin on four La, its 4 nearest La (at first 2.40 to 2.45 Å away) move about 0.15 Å outwards. At a charge of 0, its 4 nearest La (at first 2.40 to 2.45 Å away) move about 0.1 Å outwards.", "Much of the conduction-band bottom lies on La, whose 4f levels r²SCAN misplaces, so the defect's levels are less sure than usual. No run was made at a negative charge, since the search stops where PBEsol shows no level of the defect's own for more electrons, so such a state isn't ruled out."]}, "run_times": {"this_property": ["Our DFT code, r²SCAN DFPT permittivity and Born charges with their ground state (5 atoms, 196 k-points, further k-points of its own for the field's response): 9 s on 4 vCPUs (Intel Xeon 6975P-C).", "Our DFT code, RPA@r²SCAN dielectric matrix at one q-point with its ground state (5 atoms, 9 k-points, 934 empty bands, 150 eV screening cutoff): 7 s on 16 vCPUs (AMD EPYC).", "Our DFT code, DD-RSH-CAM single point (5 atoms, 144 k-points): 15 s on 16 vCPUs (AMD EPYC).", "Our DFT code, r²SCAN single point (5 atoms, 144 k-points): 4 s on 4 vCPUs (Intel Xeon 6975P-C).", "Our DFT code, HSE06 single point (5 atoms, 144 k-points): 18 s on 16 vCPUs (AMD EPYC).", "Our DFT code, r²SCAN single point with band energies (5 atoms, 196 k-points, bands at 4 k-points): 6 s on 4 vCPUs (Intel Xeon Platinum 8375C).", "Our DFT code, r²SCAN DFPT Γ-point phonons, permittivity and Born charges with their ground state (5 atoms, 196 k-points, further k-points of its own for the field's response): 12 s on 16 vCPUs (AMD EPYC).", "pydefect, finite-size charge corrections, 7 runs: 2 to 3 s each on 4 vCPUs, summing to 16 s.", "Its runs, timed or not, include those on the perfect crystal, and the semilocal search for the defect's structures."]}}